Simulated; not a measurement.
{"fragment": "CH3CH2CH2CH2", "formula": "C4H9", "face": "C54-TiSi₂(131)", "about": "Part of a network of reactions for the thermal atomic layer deposition of TiSi2 on itself. The slab was cut from the crystal at rev-vdW-DF2's lattice (a = 4.805, b = 8.267, c = 8.541 Å), and is 7.5 Å thick, with its lowest 50% of atoms held and Si and Ti outermost. In rev-vdW-DF2 its surface energy is 10% above that of the lowest face that was tried, (111), at chemical potentials midway between those of the film's equilibria with its two neighbouring solids. In rev-vdW-DF2's tests of this slab with Cl, CO and an adatom, a finer k-mesh than the energies' moved an energy of adsorption by up to 0.01 eV (0.8%), a wider cell (where the site was the same) by 0.008 eV (0.5%), and more held layers by 0.01 eV (0.7%), where the percentages are of those energies' mean size. By rev-vdW-DF2's static energies this ending would take up more Si even at the film's Si-poor limit, so a lone fragment here binds to a face that would probably be partly covered. The film is taken to be this form of the crystal, though it may grow in another, or be amorphous.", "method": "Plane-wave PAW DFT. rev-vdW-DF2 made the structures and vibrations, from starts that learned potentials proposed, and r²SCAN+rVV10, optB88-vdW and RPBE are single points on those structures. optB88-vdW is close kin to rev-vdW-DF2, so their agreement shows little, and RPBE has no dispersion, so it binds large fragments too weakly. A star marks what is adsorbed. Each fragment is alone in its cell on a clean face, where a film that grows is crowded and rough. Energies are electronic, with no zero-point energy unless they say so. The slab is Ti24Si48, with its lowest 36 atoms held, in a cell of 1.11 nm² by 25 Å, with a dipole correction. Its k-mesh is 2×2 shifted for structures and 3×3 shifted for energies, which are extrapolated from a Gaussian smearing of 0.2 eV. Each energy had a search for lower electronic states. rev-vdW-DF2's also tested for a magnet, and the other methods have spin only where it found one. Free molecules and solids were relaxed in rev-vdW-DF2 too, in cells and meshes of their own, and each method has one cutoff for them and the slab. Atoms count as bonded within 1.22 times the sum of their covalent radii plus 0.1 Å, and hollows of different stacking aren't told apart. Wavenumbers are with the slab held still, so by the reduced mass the stretch of a bond to one of its atoms is too low, by up to about half where that atom is much the lighter.", "search": "The learned potential PET-MAD relaxed 112 starts, which were made by docking it at random sites. It then tried 64 changes to the lowest. Another learned potential relaxed 144 more starts. DFT relaxed 5 of the proposed structures.", "known_errors": ["Against 9 binding energies of H, O and small molecules on Ru, Rh and Ir, derived from measurements, the mean absolute error was 0.33 eV (29% of the mean size) in rev-vdW-DF2, 0.49 (43%) in r²SCAN+rVV10, 0.33 (29%) in optB88-vdW and 0.29 (25%) in RPBE. In rev-vdW-DF2, all of them were too strong. RPBE's error is mostly that of NH₃ and two alkanes, which it binds too weakly or not at all. In rev-vdW-DF2, 7 differences between them of over 0.2 eV (0.61 on average) were 25% off, and 100% had the right sign. So rev-vdW-DF2 missed our pass mark (0.2 eV and 25%, with differences under 50% off and 85% right in sign). Trends between faces are barely tested. No measured case had a halogen, a precursor or a large ligand, or was on Mo or a compound.", "A random 75 early fragments were searched again, about three times as hard and from another seed. In rev-vdW-DF2 that found a state over 0.1 eV lower (3% of a mean formation energy) in 6 of them, by at most 0.8 eV. The larger ones among them had had about 50 to 65 starts on PET-MAD, where later ones have 112."], "formation_energy_eV": {"reaction": "4 CH4(g) → CH3CH2CH2CH2* + 3.5 H2(g)", "rev-vdW-DF2": 1.63, "r²SCAN+rVV10": 1.84, "optB88-vdW": 1.6, "RPBE": 3.0, "range": "1.40 eV, 69% of their mean size (0.24 eV without RPBE)", "signs": "agree"}, "in_rev-vdW-DF2": {"bonded": "C to 1 Si; C to 1 Ti; H to 1 Ti", "bonds_to_the_slab_Å": {"C1–Si(s)": [1.95], "C7–Ti(s)": [2.55], "H9–Ti(s)": [2.04]}, "own_bonds_Å": {"C1–C4": 1.53, "C4–C7": 1.54, "C7–C10": 1.53}, "bader_charge_e": -0.64, "bader_charges_e": {"C1": -0.6, "C4": 0.05, "C7": -0.03, "C10": 0.03}, "work_function_eV": {"clean": 4.38, "with_it": 3.85}, "d_band_centre_of_the_bonded_atoms_when_clean_eV": 0.95, "largest_move_of_a_slab_atom_Å": 0.19, "poses_and_their_eV_above_it_on_the_structures_mesh": [["C to 1 Si; C to 1 Ti; H to 1 Ti", 0.0], ["C to 1 Si; H to 1 Ti; C to 1 Ti", 0.04], ["C to 1 Si and 1 Ti; H to 1 Ti (×2); C to 1 Ti", 0.05], ["C to 1 Si; H to 1 Ti; C to 1 Ti", 0.19]], "structure_Å": "C1 0.00 0.00 2.03; H2 -0.87 0.58 2.39; H3 -0.23 -1.07 2.21; C4 1.25 0.39 2.83; H5 1.05 0.21 3.90; H6 1.45 1.47 2.73; C7 2.51 -0.39 2.43; H8 2.22 -1.40 2.04; H9 3.05 0.22 1.64; C10 3.53 -0.58 3.56; H11 4.42 -1.11 3.20; H12 3.84 0.40 3.95; H13 3.09 -1.16 4.38; Si(s) 0.16 0.23 0.10; Ti(s) 2.74 -0.86 -0.07"}, "run_times": ["a search for a fragment's poses with the learned potential PET-MAD (85 atoms): 389 s on 16 vCPUs (Intel Xeon).", "relaxations with a learned potential, and not DFT (85 atoms): 25 s on one shared H100.", "rev-vdW-DF2 relaxation of a slab, 6 runs (72 to 85 atoms): 31 to 155 s each on 16 vCPUs (AMD EPYC, Intel Xeon).", "rev-vdW-DF2 single point on a slab, with a search for lower electronic states, 4 runs (72 to 85 atoms): 14 to 390 s each on 16 vCPUs (AMD EPYC, Intel Xeon).", "r²SCAN+rVV10 single point on a slab, with a search for lower electronic states, 2 runs (72 to 85 atoms): 104 to 173 s each on 16 vCPUs (AMD EPYC, Intel Xeon).", "optB88-vdW single point on a slab, with a search for lower electronic states, 2 runs (72 to 85 atoms): 31 to 151 s each on 16 vCPUs (AMD EPYC, Intel Xeon).", "RPBE single point on a slab, with a search for lower electronic states, 2 runs (72 to 85 atoms): 40 to 115 s each on 16 vCPUs (Intel Xeon).", "rev-vdW-DF2 force constants of an adsorbate by finite differences in the DFT code, 3 runs (85 atoms): 286 to 479 s each on 16 vCPUs (AMD EPYC, Intel Xeon)."]}